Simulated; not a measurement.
{"title": "SiH₄(g) → SiH₃* + H*, at two bonded surface atoms (bare Ge and bare Ge) on otherwise H-covered Ge(110)", "sort": "dissociative adsorption", "process": "epitaxy on Ge from the vapour, or its doping, pretreatment or contamination", "equation": "SiH₄(g) → SiH₃* + H*", "surface": "H-covered Ge(110): unreconstructed. Each dangling bond bears H, except at the reacting site. The site is two bonded surface atoms (Ge and Ge), which are bare. What it costs to uncover a site isn't counted. In the equation, * marks a group on the surface.", "molecules": ["silane"], "series": [{"series": "dissociative adsorption, as the crystal changes (reaction: SiH₄(g) → SiH₃* + H*; face: (110); cover of the other sites: H; site: two bonded surface atoms)", "what_changes": "the crystal", "here": "Ge, at two bonded surface atoms (bare Ge and bare Ge)"}, {"series": "dissociative adsorption, as the face changes (reaction: SiH₄(g) → SiH₃* + H*; crystal: Ge; cover of the other sites: H)", "what_changes": "the face", "here": "(110), at two bonded surface atoms (bare Ge and bare Ge)"}, {"series": "dissociative adsorption, as the reaction changes (crystal: Ge; face: (110); cover of the other sites: H; at two bonded surface atoms (bare Ge and bare Ge))", "what_changes": "the reaction", "here": "SiH₄(g) → SiH₃* + H*"}], "method": {"slab": "The slab has 5 atomic layers, and was built at the bulk's r²SCAN+rVV10 lattice constants. Its lowest layer is held, as is the underside's ending of H. The top's reconstruction and cover were chosen, and weren't tested against others. For this record DFT relaxed all but the 24 held atoms of the slab's 82 (Ge₆₀H₂₂), in a periodic cell of 12.00 by 11.31 Å at 90° (1.36 nm²) that is 25 Å high.", "dft": "Plane-wave PAW DFT in our DFT code, with a cutoff of 510 eV (around which the plane waves fade out), a 2×2 mesh of k-points shifted from Γ by 0.5 and 0.5 of a step, Gaussian smearing of 0.02 eV and a dipole correction. Each gas is one molecule in a box, at the same cutoff. Structures were converged on r²SCAN+rVV10's own forces, to 0.03 eV/Å unless a doubt says otherwise, by our optimiser, in which a learned potential only chooses the next point. Each energy is then a single point with a search for lower electronic states, magnetic ones included. The values in HSE06-D3(BJ), rev-vdW-DF2 and RPBE are such single points on r²SCAN+rVV10's structures, and not those methods' own minima or saddles. RPBE has no dispersion term, so can put a state that dispersion binds, as it does a large adsorbed molecule, far too high.", "search": "Paths were searched with the potential PET-MAD (PET-MAD-S 1.6, learned from r²SCAN without spin), with D3(BJ) added. From 2 choices of reacting atoms it relaxed 118 poses with the bonds half made, tried to climb from 11 of them to saddles, and drove the bonds from 10 other starts, and found 17 paths, repeats included. 6 of the lowest paths were then tried in DFT. The record gives one that runs downhill from the gas if there is one, and otherwise the lowest, preferring those without side reactions. Each saddle has a negative curvature in DFT, and was followed down on both sides. A lower path, or another reaction altogether, may exist. Any barrier between the gas and the path's start wasn't searched for in DFT.", "clusters": "A value “on a cluster” is the slab's in HSE06-D3(BJ), plus the named method's less HSE06-D3(BJ)'s on H16Ge6Si, which is cut from each structure around the reacting atoms, with H on its 10 cut bonds. A gas is its own cluster. Those runs are our DFT code's, all-electron and scalar-relativistic, with the functionals in x2c-TZVPPall with added diffuse functions, and with no counterpoise correction. CCSD(T) is on restricted Hartree–Fock orbitals, with a frozen core and frozen natural orbitals, in x2c-TZVPPall, and MP2 adds the step to x2c-QZVPPall with diffuse functions, without extrapolating. Whatever the cluster leaves out, such as most of a molecule's binding by dispersion, stays the hybrid's. As a test of the cut, the change from r²SCAN+rVV10 to HSE06-D3(BJ) in the barrier differs by 0.03 eV between cluster and slab, or 5% of that value.", "zero_point_terms": "They are harmonic, from the vibrations of 13 atoms at and around the reacting bonds, with all the others held. Each is for r²SCAN+rVV10's own states, and needn't suit a method whose value is between others.", "warnings": "The optimiser's points go through the program's interface for dynamics, which can warn of a trajectory's energy whenever the search jumps to an unrelated structure. A real change of electronic state at a given structure shows against its single point, and is then listed as a doubt."}, "known_errors": ["This sort of step missed our check against measurements. Against 3 measured activation energies of hydrides' and HCl's sticking on Si(001) and Ge(001), with zero-point terms added and the lowest of our mechanisms for each, r²SCAN+rVV10 was off by 0.33 eV on average (98% of their mean size), and too low in each. On the same structures the error was 0.26 eV (77%) in HSE06-D3(BJ), 0.21 eV (62%) in rev-vdW-DF2, 0.19 eV (57%) in RPBE. An apparent activation energy of sticking is only a rough measure of the saddle's energy from the gas.", "In 94 random steps of this kind, a second search with two to four times the tries found a path more than 0.1 eV lower, or one with no barrier, in 6, where barriers averaged 1.0 eV. Six slower ones hadn't ended, and neither search can find a mechanism that wasn't among its routes.", "On our structures, mostly of non-metals, VASP's single points repeated 133 of r²SCAN+rVV10's barriers to 0.008 eV on average (1% of their mean size), and 159 reaction energies to 0.012 eV (1%). A finer k-mesh moved such values by under 0.01 eV on average (under 1%), and by 0.17 eV at most.", "Energies are electronic ones, extrapolated to no smearing, with no zero-point, thermal or entropy terms and no spin–orbit coupling. They hold for this slab and coverage, and the slab's size wasn't varied for this case."], "reacting_bonds": {"site_and_mechanism": "SiH₃ goes to a surface Ge atom and H to the other", "bonds_to_form": ["Si83–Ge8", "H84–Ge4"], "bonds_to_break": ["Si83–H84"]}, "outcome": "One saddle was found on the path.", "values": [{"quantity": "barrier", "definition": "The energy of the saddle less that of the path's start.", "eV": {"r²SCAN+rVV10": 0.71, "CCSD(T) on a cluster": 0.89, "HSE06-D3(BJ)": 0.79, "rev-vdW-DF2": 0.87, "RPBE": 0.85, "ωB97M-V on a cluster": 0.93}, "agreement": "The slab's 3 methods with dispersion span 0.16 eV, or 23% of r²SCAN+rVV10's value.", "zero_point_term_to_add_eV": {"r²SCAN+rVV10": -0.02}}, {"quantity": "saddle's energy from the gas", "definition": "The energy of the saddle less that of the reactants apart. It's negative where the saddle lies below the gas's level.", "eV": {"r²SCAN+rVV10": 0.42, "CCSD(T) on a cluster": 0.57, "HSE06-D3(BJ)": 0.36, "rev-vdW-DF2": 0.63, "RPBE": 1.03, "ωB97M-V on a cluster": 0.56}, "agreement": "The slab's 3 methods with dispersion agree on the sign, and span 0.27 eV, or 64% of r²SCAN+rVV10's value. RPBE, without dispersion, has the same sign as r²SCAN+rVV10.", "zero_point_term_to_add_eV": {"r²SCAN+rVV10": 0.01}}, {"quantity": "reverse barrier", "definition": "The energy of the saddle less that of the path's end.", "eV": {"r²SCAN+rVV10": 2.04, "CCSD(T) on a cluster": 2.27, "HSE06-D3(BJ)": 2.11, "rev-vdW-DF2": 1.82, "RPBE": 1.8, "ωB97M-V on a cluster": 2.25}, "agreement": "The slab's 3 methods with dispersion span 0.29 eV, or 14% of r²SCAN+rVV10's value.", "zero_point_term_to_add_eV": {"r²SCAN+rVV10": -0.04}}, {"quantity": "largest rise", "definition": "Each method's own largest rise from one state to a later one, between the reactants and the products, among the states that it calculated. In r²SCAN+rVV10 it's from the path's start to the saddle.", "eV": {"r²SCAN+rVV10": 0.71, "CCSD(T) on a cluster": 0.89, "HSE06-D3(BJ)": 0.79, "rev-vdW-DF2": 0.87, "RPBE": 1.03, "ωB97M-V on a cluster": 0.93}, "agreement": "The slab's 3 methods with dispersion span 0.16 eV, or 23% of r²SCAN+rVV10's value.", "zero_point_term_to_add_eV": {"r²SCAN+rVV10": -0.02}}, {"quantity": "adsorption energy", "definition": "The energy of the path's start less that of the reactants apart. It's negative where the gas binds, before it reacts. Only places near the reacting sites were searched.", "eV": {"r²SCAN+rVV10": -0.29, "CCSD(T) on a cluster": -0.33, "HSE06-D3(BJ)": -0.42, "rev-vdW-DF2": -0.25, "RPBE": 0.18, "ωB97M-V on a cluster": -0.38}, "agreement": "The slab's 3 methods with dispersion agree on the sign, and span 0.17 eV, or 59% of r²SCAN+rVV10's value. RPBE, without dispersion, has the opposite sign to r²SCAN+rVV10.", "zero_point_term_to_add_eV": {"r²SCAN+rVV10": 0.03}}, {"quantity": "reaction energy", "definition": "The energy of the path's end less that of the reactants apart. It's negative where the step releases energy. The product is the minimum in which this path ends, and may not be the lowest.", "eV": {"r²SCAN+rVV10": -1.62, "CCSD(T) on a cluster": -1.71, "HSE06-D3(BJ)": -1.75, "rev-vdW-DF2": -1.2, "RPBE": -0.78, "ωB97M-V on a cluster": -1.7}, "agreement": "The slab's 3 methods with dispersion agree on the sign, and span 0.55 eV, or 34% of r²SCAN+rVV10's value. RPBE, without dispersion, has the same sign as r²SCAN+rVV10.", "zero_point_term_to_add_eV": {"r²SCAN+rVV10": 0.05}}], "rate_constants": {"about": "log₁₀ of rates in s⁻¹ over one saddle at one site, by harmonic transition-state theory. Each takes its method's energies, and r²SCAN+rVV10's quantum vibrations of the atoms that the zero-point terms cover, with those under 50 cm⁻¹ raised to that. The spread is that of the methods with dispersion. It isn't the whole error, since tunnelling, other paths, anharmonic motion and the other atoms' entropy are left out. None is given where a barrier is too low for the theory, or from a molecule that the method binds by under 3kT. They haven't been checked against measurements, and aren't rates of growth or etching.", "tables": [{"of": "From the gas over the saddle. It's for a free site and an ideal gas at 1 Torr, and holds while adsorbed molecules mostly desorb again. None is given where they would mostly fill the site.", "rates": [{"celsius": 300, "log10_per_second": {"r²SCAN+rVV10": -1.3, "CCSD(T) on a cluster": -2.6, "HSE06-D3(BJ)": -0.8, "rev-vdW-DF2": -3.2, "RPBE": -6.7, "ωB97M-V on a cluster": -2.5}, "spread_in_decades": 2.4}, {"celsius": 400, "log10_per_second": {"r²SCAN+rVV10": -0.7, "CCSD(T) on a cluster": -1.8, "HSE06-D3(BJ)": -0.3, "rev-vdW-DF2": -2.3, "RPBE": -5.3, "ωB97M-V on a cluster": -1.7}, "spread_in_decades": 2.0}, {"celsius": 500, "log10_per_second": {"r²SCAN+rVV10": -0.2, "CCSD(T) on a cluster": -1.2, "HSE06-D3(BJ)": 0.1, "rev-vdW-DF2": -1.6, "RPBE": -4.2, "ωB97M-V on a cluster": -1.1}, "spread_in_decades": 1.7}]}, {"of": "From the path's start over the saddle. The molecule can desorb instead, so this doesn't rank gases by how readily they react.", "rates": [{"celsius": 300, "log10_per_second": {"r²SCAN+rVV10": 5.5, "CCSD(T) on a cluster": 3.9, "HSE06-D3(BJ)": 4.8, "rev-vdW-DF2": 4.1, "RPBE": null, "ωB97M-V on a cluster": 3.5}, "spread_in_decades": 2.0}, {"celsius": 400, "log10_per_second": {"r²SCAN+rVV10": 6.4, "CCSD(T) on a cluster": 5.0, "HSE06-D3(BJ)": 5.8, "rev-vdW-DF2": 5.2, "RPBE": null, "ωB97M-V on a cluster": 4.7}, "spread_in_decades": 1.7}, {"celsius": 500, "log10_per_second": {"r²SCAN+rVV10": 7.0, "CCSD(T) on a cluster": 5.9, "HSE06-D3(BJ)": 6.5, "rev-vdW-DF2": 6.0, "RPBE": null, "ωB97M-V on a cluster": 5.6}, "spread_in_decades": 1.4}]}, {"of": "Backwards from the path's end over the saddle.", "rates": [{"celsius": 300, "log10_per_second": {"r²SCAN+rVV10": -4.7, "CCSD(T) on a cluster": -6.8, "HSE06-D3(BJ)": -5.4, "rev-vdW-DF2": -2.8, "RPBE": -2.7, "ωB97M-V on a cluster": -6.6}, "spread_in_decades": 4.0}, {"celsius": 400, "log10_per_second": {"r²SCAN+rVV10": -2.1, "CCSD(T) on a cluster": -3.9, "HSE06-D3(BJ)": -2.7, "rev-vdW-DF2": -0.5, "RPBE": -0.4, "ωB97M-V on a cluster": -3.7}, "spread_in_decades": 3.4}, {"celsius": 500, "log10_per_second": {"r²SCAN+rVV10": -0.1, "CCSD(T) on a cluster": -1.7, "HSE06-D3(BJ)": -0.6, "rev-vdW-DF2": 1.3, "RPBE": 1.4, "ωB97M-V on a cluster": -1.5}, "spread_in_decades": 3.0}]}]}, "states": {"about": "All of these are r²SCAN+rVV10's, unless a key names another method. An atom's number is its place in the cell, and a bonded neighbour is any atom within about 1.3 times the sum of the covalent radii, which at a saddle can be a mere contact. Energies count from the surface before the step, with any arriving gas far away. An imaginary wavenumber is from DFT's curvature along a direction that the optimiser's model gave, so its size is a lower limit. Stiff vibrations are the harmonic ones above 1300 cm⁻¹, of the atoms around the reacting bonds alone. Bader's charges are left out where their basins were doubtful, and on a slab with covalent bonds between like atoms, where their signs can mislead. Löwdin's are on another scale, and are too positive by the electrons that their orbitals miss, as their mean shows. A slab's gap and edges are those of the whole thin slab at its k-points, surface states and underside included, so they aren't the material's own. Those points omit Γ, so they can overstate even the slab's gap, and serve only to compare states. Where a molecule has no bound empty level, its LUMO is a state of its box. The dipole is the whole cell's, and is positive where its positive end is on top.", "in_order": [{"state": "the surface before the step", "is": "a minimum", "stiff_vibrations_per_cm": [2015, 2043], "bonded_neighbours_Å": {"Ge4": "Ge8 2.43, Ge7 2.43, Ge16 2.43", "Ge8": "Ge4 2.43, Ge5 2.50, Ge20 2.57"}, "loewdin_charges_e": {"Ge4": 0.18, "Ge8": -0.08, "mean of all atoms": 0.03}, "gap_eV": {"r²SCAN+rVV10": 0.98, "HSE06-D3(BJ)": 1.33}, "band_edges_from_the_vacuum_eV": {"r²SCAN+rVV10": {"highest_filled": -5.0, "lowest_empty": -4.02}, "HSE06-D3(BJ)": {"highest_filled": -5.14, "lowest_empty": -3.81}}, "dipole_e_Å": -0.06}, {"state": "the arriving gas", "is": "a molecule of SiH₄", "lengths_Å": {"Si83–H84": 1.48}, "stiff_vibrations_per_cm": [2237, 2242, 2243, 2244], "bonded_neighbours_Å": {"Si83": "H86 1.48, H85 1.48, H84 1.48, H87 1.48", "H84": "Si83 1.48"}, "loewdin_charges_e": {"Si83": 0.56, "H84": -0.08, "mean of all atoms": 0.05}, "homo_lumo_gap_eV": {"r²SCAN+rVV10": 8.81, "HSE06-D3(BJ)": 9.0}}, {"state": "the path's start", "is": "a minimum", "energy_eV": -0.29, "lengths_Å": {"Si83–Ge8": 3.97, "H84–Ge4": 2.14, "Si83–H84": 1.52}, "stiff_vibrations_per_cm": [1996, 2008, 2038, 2232, 2252, 2265], "bonded_neighbours_Å": {"Ge4": "Ge16 2.44, Ge7 2.44, Ge8 2.45", "Ge8": "Ge4 2.45, Ge5 2.50, Ge20 2.55", "Si83": "H86 1.48, H87 1.48, H85 1.48, H84 1.52", "H84": "Si83 1.52"}, "loewdin_charges_e": {"Ge4": 0.2, "Ge8": -0.12, "Si83": 0.59, "H84": -0.09, "mean of all atoms": 0.03}, "gap_eV": {"r²SCAN+rVV10": 1.26, "HSE06-D3(BJ)": 1.62}, "dipole_e_Å": 0.15}, {"state": "the saddle", "is": "a saddle", "energy_eV": 0.42, "lengths_Å": {"Si83–Ge8": 2.83, "H84–Ge4": 1.65, "Si83–H84": 1.82}, "angles_deg": {"H84–Si83–Ge8": 81, "Si83–H84–Ge4": 102}, "imaginary_wavenumber_per_cm": 292, "stiff_vibrations_per_cm": [1641, 2016, 2033, 2158, 2193, 2242], "bonded_neighbours_Å": {"Ge4": "H84 1.65, Ge7 2.46, Ge16 2.46, Ge8 2.48, Si83 2.70", "Ge8": "Ge5 2.47, Ge4 2.48, Ge20 2.48, Si83 2.83", "Si83": "H86 1.48, H87 1.48, H85 1.49, H84 1.82, Ge4 2.70, Ge8 2.83", "H84": "Ge4 1.65, Si83 1.82"}, "loewdin_charges_e": {"Ge4": 0.09, "Ge8": -0.15, "Si83": 0.62, "H84": -0.02, "mean of all atoms": 0.03}, "gap_eV": {"r²SCAN+rVV10": 1.4, "HSE06-D3(BJ)": 1.75}, "dipole_e_Å": 0.07}, {"state": "the path's end", "is": "a minimum", "energy_eV": -1.62, "lengths_Å": {"Si83–Ge8": 2.39, "H84–Ge4": 1.54, "Si83–H84": 3.88}, "stiff_vibrations_per_cm": [2030, 2038, 2045, 2199, 2209, 2229], "bonded_neighbours_Å": {"Ge4": "H84 1.54, Ge16 2.43, Ge7 2.44, Ge8 2.44", "Ge8": "Si83 2.39, Ge5 2.44, Ge4 2.44, Ge20 2.45", "Si83": "H87 1.48, H85 1.49, H86 1.49, Ge8 2.39", "H84": "Ge4 1.54"}, "loewdin_charges_e": {"Ge4": 0.09, "Ge8": -0.03, "Si83": 0.43, "H84": -0.03, "mean of all atoms": 0.03}, "gap_eV": {"r²SCAN+rVV10": 2.1, "HSE06-D3(BJ)": 2.46}, "dipole_e_Å": 0.0}]}, "structures": {"about": "Positions in Å of the reacting groups and the atoms that hold them, with the vacuum along +z. The slab is periodic in its plane, so two bonded atoms may be printed a cell apart. The minima and saddles are r²SCAN+rVV10's.", "the path's start": "Ge4 2.20 4.57 14.87; Ge5 5.92 4.32 15.20; Ge7 0.03 5.65 15.15; Ge8 4.08 5.95 15.65; Ge16 2.02 2.81 13.19; Ge20 3.96 6.99 13.33; Si83 2.29 3.17 17.85; H84 1.95 3.07 16.37; H85 1.83 1.91 18.48; H86 3.75 3.34 17.96; H87 1.56 4.33 18.38", "the saddle": "Ge4 2.13 4.45 14.94; Ge5 5.92 4.29 15.19; Ge7 -0.01 5.65 15.15; Ge8 4.07 5.90 15.49; Ge16 2.00 2.75 13.16; Ge20 4.01 7.07 13.30; Si83 2.48 4.87 17.59; H84 2.19 3.58 16.34; H85 1.30 4.18 18.17; H86 3.72 4.26 18.10; H87 2.29 6.29 17.96", "the path's end": "Ge4 2.00 4.24 15.17; Ge5 5.98 4.26 15.19; Ge7 0.00 5.63 15.18; Ge8 3.99 5.66 15.24; Ge16 2.00 2.81 13.21; Ge20 4.00 7.08 13.25; Si83 3.82 6.64 17.41; H84 2.00 3.36 16.43; H85 2.39 6.66 17.80; H86 4.55 5.75 18.34; H87 4.37 8.01 17.52"}, "run_times": ["relaxations with the learned potential PET-MAD and D3(BJ) (82 atoms): 18 s on 8 vCPUs (Intel Xeon).", "search for the step's paths with the learned potential PET-MAD and D3(BJ) (87 atoms): 1,256 s on 16 vCPUs (Intel Xeon).", "r²SCAN+rVV10 relaxation in our DFT code, with the learned potential PET-MAD choosing the steps, 2 runs (82 to 87 atoms): 60 to 105 s each on 16 vCPUs (AMD EPYC).", "r²SCAN+rVV10 single point in our DFT code, with a search for lower electronic states, 5 runs (82 to 87 atoms): 142 to 212 s each on 16 vCPUs (AMD EPYC).", "r²SCAN+rVV10 relaxation of a molecule in our DFT code, with the learned potential PET-MAD choosing the steps (5 atoms): 19 s on 8 vCPUs (AMD EPYC).", "r²SCAN+rVV10 single point of a molecule in our DFT code, with a search for lower electronic states (5 atoms): 20 s on 8 vCPUs (AMD EPYC).", "r²SCAN+rVV10 search for saddles and their ends in our DFT code, with the learned potential PET-MAD choosing the steps (87 atoms): 1,640 s on 16 vCPUs (AMD EPYC).", "rev-vdW-DF2 single point of a molecule in our DFT code, with a search for lower electronic states (5 atoms): 10 s on 8 vCPUs (AMD EPYC).", "RPBE single point of a molecule in our DFT code, with a search for lower electronic states (5 atoms): 6 s on 8 vCPUs (AMD EPYC).", "HSE06-D3(BJ) single point of a molecule in our DFT code, with a search for lower electronic states (5 atoms): 15 s on 8 vCPUs (AMD EPYC).", "rev-vdW-DF2 single point in our DFT code, with a search for lower electronic states (82 atoms): 96 s on 16 vCPUs (AMD EPYC).", "RPBE single point in our DFT code, with a search for lower electronic states (82 atoms): 79 s on 16 vCPUs (AMD EPYC).", "HSE06-D3(BJ) single point in our DFT code, with a search for lower electronic states (82 atoms): 23 s on one H200.", "rev-vdW-DF2 single points on 3 structures in our DFT code, with a search for lower electronic states (87 atoms): 330 s on 16 vCPUs (AMD EPYC).", "RPBE single points on 3 structures in our DFT code, with a search for lower electronic states (87 atoms): 313 s on 16 vCPUs (AMD EPYC).", "HSE06-D3(BJ) single points on 3 structures in our DFT code, with a search for lower electronic states (87 atoms): 60 s on one H200.", "r²SCAN+rVV10 force constants by finite differences in our DFT code, 4 runs (82 to 87 atoms): 478 to 1,452 s each on 16 vCPUs (AMD EPYC).", "r²SCAN+rVV10 force constants by finite differences in our DFT code (5 atoms): 48 s on 8 vCPUs (AMD EPYC).", "single points of a molecule or a capped cluster in HSE06-D3(BJ), ωB97M-V, r²SCAN+rVV10, in a triple-zeta basis, in our DFT code, 5 runs (5 to 23 atoms): 3 to 52 s each on 8 vCPUs (AMD EPYC).", "CCSD(T) of a molecule or a capped cluster in a triple-zeta basis, with MP2 in a quadruple-zeta one, in our DFT code, 4 runs (18 to 23 atoms): 44 to 156 s each on 32 vCPUs (AMD EPYC).", "CCSD(T) of a molecule or a capped cluster in a triple-zeta basis, with MP2 in a quadruple-zeta one, in our DFT code (5 atoms): 4 s on 8 vCPUs (AMD EPYC)."]}